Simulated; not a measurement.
{"formula": "InTe3", "space_group": "Cmcm", "property": "optical response and colour of a metal", "method": {"name": "r²SCAN+rVV10", "program": "dft", "known_error": "In our tests on 21 metals, its reflectance near 633 nm missed the measured one by 4 percentage points in the median, but by 19 to 28 in copper, TiN and AuAl₂, and in an earlier test by 38 in VN."}, "notes": ["The spectrum is that of independent particles, without local fields or spin–orbit coupling. The free electrons' damping isn't calculated, but taken as 0.1 eV. The transitions between bands are smeared by 0.1 eV, and their lifetimes, which would smooth peaks and dips, are left out.", "A reflectance is a flat surface's at normal incidence, and the colour is that of its mirror reflection in daylight. They and ε are means over polarisations. The film is free-standing and has that mean ε, and the sunlight is AM1.5G. The sphere is far smaller than the wavelength, and a value for a range is a mean over photon energy. The dip is the lowest clear local minimum from 390 to 750 nm, and its place is only rough.", "Local fields would change ε most for light polarised perpendicular to its layers.", "The lowest plasmon is taken as the first energy at which ε₁ rises through zero with an ε₂ under 2, or under 5 if that zero is sharp. The strongest peak of energy loss can lie far higher."], "caution": "The crystal's structure or ground state is in some doubt; see the notes after the results.", "values": {"unscreened_plasma_energy_of_free_electrons_eV": 5.84, "least_unscreened_plasma_energy_over_polarisations_eV": 1.82, "polarisation_of_plasmon_and_onset": "along a", "lowest_plasmon_eV": 6.62, "interband_onset_eV": null, "reflectance_percent": {"450 nm": 58, "550 nm": 64, "633 nm": 66, "650 nm": 66}, "permittivity_at_633_nm": {"ε1": -8.6, "ε2": 22}, "dip_in_reflectance": {"wavelength_nm": 480, "reflectance_percent": 55}, "interband_ε2": {"0.5 eV": 70, "0.75 eV": 27, "1 eV": 20, "1.25 eV": 21, "1.5 eV": 23, "2 eV": 21, "3 eV": 13, "5 eV": 4.3}, "plasmonic_quality_−ε1/ε2_at_633_nm": 0.4, "colour_CIELAB": {"L*": 83, "a*": 2, "b*": 5, "C*": 6}, "sunlight_absorbed_by_an_opaque_piece_percent": 32, "daylight_through_a_10_nm_film_percent": 24, "width_of_hyperbolic_range_eV": 0.74, "absorption_of_a_small_sphere_in_water_um2_per_um3": {"400 to 700 nm": 17, "700 to 1350 nm": 3.5}, "mean_interband_ε2_from_800_to_2500_nm": 27}, "structure": {"cell": {"a": 4.387, "b": 25.62, "c": 4.371}, "sites": [["In", "4c", 0, 0.1896, 0.25], ["Te", "4c", 0, 0.0746, 0.25], ["Te", "4c", 0, 0.3036, 0.25], ["Te", "4c", 0, 0.4332, 0.25]], "relaxed_in": "r²SCAN+rVV10", "starting_structure": "a calculated one from the Alexandria database"}, "ground_state": {"method": "r²SCAN+rVV10", "program": "dft", "energy_above_hull_meV_per_atom": 79, "magnetic_order": "none"}, "notes_on_the_results": {"notes": ["The free electrons' plasma energy is 5.84 eV (7.2 along a, 1.8 along b and 6.9 along c). The plasmon is given for light polarised along a, where the crystal conducts best. That polarisation's ε₁ first rises through zero at 6.14 eV, but with an ε₂ of 3.3 that is too damped to count as a plasmon. With such a loss a zero counts only if its width is under a fifth of its energy, and this one's width is 4.14 eV. The lowest zero that is sharp, or has little loss, is the plasmon at 6.62 eV. By axis, the lowest plasmons are: 6.62 eV (a zero at 6.14 eV is too damped) along a, none under 8 eV (a zero at 0.27 eV is too damped) along b and none under 8 eV (a zero at 6.05 eV is too damped) along c.", "Up to 8 eV, the mean ε₂ of the transitions between bands has a local peak of 6.3 at 7.2 eV. For light polarised along a, the ε₂ of the transitions between bands is already over 1 at 0.3 eV, the lowest energy that is looked at, so no onset is given. A clear window, in which it stays under 1 just above the plasmon, is looked for only where the plasmon lies under 5 eV.", "At 633 nm, depending on the polarisation, it reflects 69% along a, 63% along b and 66% along c, a contrast of 5 points by the unrounded values.", "The absorption of a small sphere of it in water has no strong, clear peak between 0.5 and 5 eV, but rises to 126 μm² per μm³ by 5 eV. The sphere's plasmon needs ε₁ near −3.5 and a small ε₂.", "From 0.39 eV to 1.13 eV the crystal is hyperbolic: ε₁ is negative for one polarisation and positive for another, and in both larger in size than ε₂. The loss matters least at 0.72 eV, where ε is −112 + 48i along a, 30 + 16i along b and −115 + 51i along c. Its lower end is set by the positive ε₁, and just beyond it ε is 16 + 17i along b. Its upper end is set by the positive ε₁, and just beyond it ε is 29 + 29i along b.", "The remaining notes are on the crystal's structure and ground state.", "The crystal's relaxation moved far from the starting structure.", "The crystal's relaxation began in space group P2_1/m with 8 atoms in the primitive cell, and ended within 0.03 Å of the higher symmetry of space group Cmcm."]}, "run_times": {"this_property": ["r²SCAN+rVV10 single point with independent-particle optics (8 atoms, 270 k-points, 135-point k-mesh for the optics, 131 bands, k·p interpolation between the k-points): 54 s on 16 vCPUs (AMD EPYC)."]}}